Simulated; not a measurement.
{"formula": "La2Co3CuGe4", "space_group": "P-4m2", "property": "altermagnetism and spin splitting", "method": {"name": "r²SCAN", "program": "dft", "known_error": "Its classing of a given order agreed with a second analysis for all 137 antiferromagnets in our tests, so it is as sure as the calculated order and structure."}, "notes": ["The remaining notes are on the crystal's structure and ground state.", "r²SCAN puts the magnetic metals Cr, Fe and Co too low in energy beside many of their compounds, so one that has been made can seem unstable, most of all where that element is among its competing phases.", "r²SCAN can give a metal moments that are too large, or that the real one lacks, and can choose the wrong order."], "caution": "The crystal's structure or ground state is in some doubt; see the notes after the results.", "values": {"is_altermagnet": false, "largest_spin_moment_within_a_sphere_μB": 1.64}, "structure": {"cell": {"a": 4.162, "c": 10.164}, "sites": [["La", "2g", 0, 0.5, 0.2452], ["Co", "1a", 0, 0, 0], ["Co", "1b", 0.5, 0.5, 0], ["Co", "1c", 0.5, 0.5, 0.5], ["Cu", "1d", 0, 0, 0.5], ["Ge", "2g", 0, 0.5, 0.6223], ["Ge", "2g", 0, 0.5, 0.8885]], "relaxed_in": "r²SCAN", "starting_structure": "a calculated one, made by putting other elements into a structure from the Materials Project or the Crystallography Open Database and relaxing it with the learned potential PET-OMat"}, "ground_state": {"method": "r²SCAN", "program": "dft", "energy_above_hull_meV_per_atom": 11, "magnetic_order": "antiferromagnetic"}, "notes_on_the_results": {"notes": ["In the calculated order, spins are opposed in half of the Co1–Co2 pairs at 2.94 Å and in all of the Co1–Co1 pairs at 4.16 Å. An element's sites are numbered as they come in the structure. The real crystal's pattern can be another.", "It isn't an altermagnet, since a translation takes one spin's atoms to the other's, which makes the two spins' bands the same at every k-point. None of the orders that were searched is one.", "The remaining notes are on the crystal's structure and ground state.", "In its magnetic order, a distortion strains the crystal by up to 0.6%, which is averaged out in the structure that is given."]}}